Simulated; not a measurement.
{"series": "A molecule breaks one of a surface atom's bonds (the etchant: HX; the proton's relay: none; the surface: Si(100)-(2×1), with one X on each dimer atom; the site: 1; the bond: to *Ge (a back bond); the atom's end groups: X; the atom's bonds to the solid: 3; the atom's replaced neighbours: 2 Ge)", "what_changes": "the halogen X", "about": "These values are gathered from the members' own records, and the series may have further members that aren't given here. A pair of members is compared in the methods that have both. The methods disagree on it if two put it in opposite orders, each by more than any stated margin, and it's otherwise too close to tell if one is within that margin. Signs are counted likewise. A percentage is null where the mean size is within the margin. Agreement between methods doesn't show that they're right.", "quantities": [{"quantity": "the barrier from the lowest earlier minimum on the surface to the saddle, in eV", "methods_and_checks": [{"for": ["F"], "about": "Plane-wave PAW DFT on slabs in VASP 6.6.1, with no zero-point terms. A learned potential proposed the structures, r²SCAN+rVV10 converged them, and any other method is a single point on those. Where 17 saddles from the same search were set against experiments, mostly for small molecules on silicon and metals, r²SCAN+rVV10's energy from the gas was off by 0.38 eV on average (70% of their mean size), and too low in 16. Against seven measured activation energies of eliminations from silanes, halodisilanes and germanes in the gas, r²SCAN+rVV10 with zero-point terms was off by 0.18 eV on average (8%), and missed our mark on the changes between like reactions (0.28 eV off, or about 100% of their mean size). On those molecules ωB97M-V (7%) and CCSD(T) (5%) met our marks. The highest step of one atom's removal didn't predict the measured activation energies of eight whole etches of Si and SiO₂, and missed our mark. Three of those, all by halogens or their atoms, had a stage for which no path to a stable product was found, and the other five were off by 0.8 eV on average (about 80%). These checks, and any counts of repeated searches, are from calculations in our DFT code, another code. The quickest 26 of 28 steps that were searched afresh in both codes had the same sort of outcome, though in one a search found only a part of the path. Their r²SCAN+rVV10 barriers and other energies differed by a mean 0.018 eV (under 2%), and by at most 0.05 eV but for two reaction energies (0.13 and 0.28 eV), whose searches probably found different products. The other 2 weren't compared. RPBE has no dispersion term, so can put a state that dispersion binds, as it does a large adsorbed molecule, far too high. The methods' agreement is therefore also counted without it. A value “on a cluster” is a hybrid's on the slab, corrected to the named method on a cluster that is cut from it, and so isn't independent of that hybrid's."}, {"for": ["Cl"], "about": "Plane-wave PAW DFT on slabs in VASP 6.6.1, with no zero-point terms. A learned potential proposed the structures, r²SCAN+rVV10 converged them, and any other method is a single point on those. Where 17 saddles from the same search were set against experiments, mostly for small molecules on silicon and metals, r²SCAN+rVV10's energy from the gas was off by 0.38 eV on average (70% of their mean size), and too low in 16. Against seven measured activation energies of eliminations from silanes, halodisilanes and germanes in the gas, r²SCAN+rVV10 with zero-point terms was off by 0.18 eV on average (8%), and missed our mark on the changes between like reactions (0.28 eV off, or about 100% of their mean size). On those molecules ωB97M-V (7%) and CCSD(T) (5%) met our marks. The highest step of one atom's removal didn't predict the measured activation energies of eight whole etches of Si and SiO₂, and missed our mark. Three of those, all by halogens or their atoms, had a stage for which no path to a stable product was found, and the other five were off by 0.8 eV on average (about 80%). These checks, and any counts of repeated searches, are from calculations in our DFT code, another code. The quickest 26 of 28 steps that were searched afresh in both codes had the same sort of outcome, though in one a search found only a part of the path. Their r²SCAN+rVV10 barriers and other energies differed by a mean 0.018 eV (under 2%), and by at most 0.05 eV but for two reaction energies (0.13 and 0.28 eV), whose searches probably found different products. The other 2 weren't compared. RPBE has no dispersion term, so can put a state that dispersion binds, as it does a large adsorbed molecule, far too high. The methods' agreement is therefore also counted without it."}], "members": [{"member": "F", "r²SCAN+rVV10": 1.43, "HSE06-D3(BJ)": 1.57, "rev-vdW-DF2": 1.37, "RPBE": 1.44, "ωB97M-V on a cluster": 1.6}, {"member": "Cl", "r²SCAN+rVV10": 1.69, "HSE06-D3(BJ)": 1.75, "rev-vdW-DF2": 1.53, "RPBE": 2.23}], "agreement": {"margin": 0.03, "all methods but RPBE and ωB97M-V on a cluster": {"on_each_member's_sign": {"agree": 2, "disagree": 0}, "on_each_pair's_order": {"agree": 1, "disagree": 0}}, "all methods": {"on_each_member's_sign": {"agree": 2, "disagree": 0}, "on_each_pair's_order": {"agree": 1, "disagree": 0}}, "HSE06-D3(BJ) against r²SCAN+rVV10": {"on_each_member's_sign": {"agree": 2, "disagree": 0}, "on_each_pair's_order": {"agree": 1, "disagree": 0}, "mean_difference": 0.1, "mean_absolute_difference_as_percent_of_the_mean_size": 6.4, "mean_absolute_difference_in_changes_between_members_as_percent_of_their_mean_size": 30.8}, "rev-vdW-DF2 against r²SCAN+rVV10": {"on_each_member's_sign": {"agree": 2, "disagree": 0}, "on_each_pair's_order": {"agree": 1, "disagree": 0}, "mean_difference": -0.11, "mean_absolute_difference_as_percent_of_the_mean_size": 7.1, "mean_absolute_difference_in_changes_between_members_as_percent_of_their_mean_size": 38.5}, "RPBE against r²SCAN+rVV10": {"on_each_member's_sign": {"agree": 2, "disagree": 0}, "on_each_pair's_order": {"agree": 1, "disagree": 0}, "mean_difference": 0.275, "mean_absolute_difference_as_percent_of_the_mean_size": 17.6, "mean_absolute_difference_in_changes_between_members_as_percent_of_their_mean_size": 203.8}}}, {"quantity": "the largest rise on the whole way from the reactants to the products, any desorption included, in eV", "methods_and_checks": [{"for": ["F"], "about": "Plane-wave PAW DFT on slabs in VASP 6.6.1, with no zero-point terms. A learned potential proposed the structures, r²SCAN+rVV10 converged them, and any other method is a single point on those. Where 17 saddles from the same search were set against experiments, mostly for small molecules on silicon and metals, r²SCAN+rVV10's energy from the gas was off by 0.38 eV on average (70% of their mean size), and too low in 16. Against seven measured activation energies of eliminations from silanes, halodisilanes and germanes in the gas, r²SCAN+rVV10 with zero-point terms was off by 0.18 eV on average (8%), and missed our mark on the changes between like reactions (0.28 eV off, or about 100% of their mean size). On those molecules ωB97M-V (7%) and CCSD(T) (5%) met our marks. The highest step of one atom's removal didn't predict the measured activation energies of eight whole etches of Si and SiO₂, and missed our mark. Three of those, all by halogens or their atoms, had a stage for which no path to a stable product was found, and the other five were off by 0.8 eV on average (about 80%). These checks, and any counts of repeated searches, are from calculations in our DFT code, another code. The quickest 26 of 28 steps that were searched afresh in both codes had the same sort of outcome, though in one a search found only a part of the path. Their r²SCAN+rVV10 barriers and other energies differed by a mean 0.018 eV (under 2%), and by at most 0.05 eV but for two reaction energies (0.13 and 0.28 eV), whose searches probably found different products. The other 2 weren't compared. RPBE has no dispersion term, so can put a state that dispersion binds, as it does a large adsorbed molecule, far too high. The methods' agreement is therefore also counted without it. A value “on a cluster” is a hybrid's on the slab, corrected to the named method on a cluster that is cut from it, and so isn't independent of that hybrid's."}, {"for": ["Cl"], "about": "Plane-wave PAW DFT on slabs in VASP 6.6.1, with no zero-point terms. A learned potential proposed the structures, r²SCAN+rVV10 converged them, and any other method is a single point on those. Where 17 saddles from the same search were set against experiments, mostly for small molecules on silicon and metals, r²SCAN+rVV10's energy from the gas was off by 0.38 eV on average (70% of their mean size), and too low in 16. Against seven measured activation energies of eliminations from silanes, halodisilanes and germanes in the gas, r²SCAN+rVV10 with zero-point terms was off by 0.18 eV on average (8%), and missed our mark on the changes between like reactions (0.28 eV off, or about 100% of their mean size). On those molecules ωB97M-V (7%) and CCSD(T) (5%) met our marks. The highest step of one atom's removal didn't predict the measured activation energies of eight whole etches of Si and SiO₂, and missed our mark. Three of those, all by halogens or their atoms, had a stage for which no path to a stable product was found, and the other five were off by 0.8 eV on average (about 80%). These checks, and any counts of repeated searches, are from calculations in our DFT code, another code. The quickest 26 of 28 steps that were searched afresh in both codes had the same sort of outcome, though in one a search found only a part of the path. Their r²SCAN+rVV10 barriers and other energies differed by a mean 0.018 eV (under 2%), and by at most 0.05 eV but for two reaction energies (0.13 and 0.28 eV), whose searches probably found different products. The other 2 weren't compared. RPBE has no dispersion term, so can put a state that dispersion binds, as it does a large adsorbed molecule, far too high. The methods' agreement is therefore also counted without it."}], "members": [{"member": "F", "r²SCAN+rVV10": 1.43, "HSE06-D3(BJ)": 1.57, "rev-vdW-DF2": 1.37, "RPBE": 1.44, "ωB97M-V on a cluster": 1.6}, {"member": "Cl", "r²SCAN+rVV10": 1.69, "HSE06-D3(BJ)": 1.75, "rev-vdW-DF2": 1.53, "RPBE": 2.3}], "agreement": {"margin": 0.03, "all methods but RPBE and ωB97M-V on a cluster": {"on_each_member's_sign": {"agree": 2, "disagree": 0}, "on_each_pair's_order": {"agree": 1, "disagree": 0}}, "all methods": {"on_each_member's_sign": {"agree": 2, "disagree": 0}, "on_each_pair's_order": {"agree": 1, "disagree": 0}}, "HSE06-D3(BJ) against r²SCAN+rVV10": {"on_each_member's_sign": {"agree": 2, "disagree": 0}, "on_each_pair's_order": {"agree": 1, "disagree": 0}, "mean_difference": 0.1, "mean_absolute_difference_as_percent_of_the_mean_size": 6.4, "mean_absolute_difference_in_changes_between_members_as_percent_of_their_mean_size": 30.8}, "rev-vdW-DF2 against r²SCAN+rVV10": {"on_each_member's_sign": {"agree": 2, "disagree": 0}, "on_each_pair's_order": {"agree": 1, "disagree": 0}, "mean_difference": -0.11, "mean_absolute_difference_as_percent_of_the_mean_size": 7.1, "mean_absolute_difference_in_changes_between_members_as_percent_of_their_mean_size": 38.5}, "RPBE against r²SCAN+rVV10": {"on_each_member's_sign": {"agree": 2, "disagree": 0}, "on_each_pair's_order": {"agree": 1, "disagree": 0}, "mean_difference": 0.31, "mean_absolute_difference_as_percent_of_the_mean_size": 19.9, "mean_absolute_difference_in_changes_between_members_as_percent_of_their_mean_size": 230.8}}}, {"quantity": "the saddle's energy from the gas, in eV", "methods_and_checks": [{"for": ["F"], "about": "Plane-wave PAW DFT on slabs in VASP 6.6.1, with no zero-point terms. A learned potential proposed the structures, r²SCAN+rVV10 converged them, and any other method is a single point on those. Where 17 saddles from the same search were set against experiments, mostly for small molecules on silicon and metals, r²SCAN+rVV10's energy from the gas was off by 0.38 eV on average (70% of their mean size), and too low in 16. Against seven measured activation energies of eliminations from silanes, halodisilanes and germanes in the gas, r²SCAN+rVV10 with zero-point terms was off by 0.18 eV on average (8%), and missed our mark on the changes between like reactions (0.28 eV off, or about 100% of their mean size). On those molecules ωB97M-V (7%) and CCSD(T) (5%) met our marks. The highest step of one atom's removal didn't predict the measured activation energies of eight whole etches of Si and SiO₂, and missed our mark. Three of those, all by halogens or their atoms, had a stage for which no path to a stable product was found, and the other five were off by 0.8 eV on average (about 80%). These checks, and any counts of repeated searches, are from calculations in our DFT code, another code. The quickest 26 of 28 steps that were searched afresh in both codes had the same sort of outcome, though in one a search found only a part of the path. Their r²SCAN+rVV10 barriers and other energies differed by a mean 0.018 eV (under 2%), and by at most 0.05 eV but for two reaction energies (0.13 and 0.28 eV), whose searches probably found different products. The other 2 weren't compared. RPBE has no dispersion term, so can put a state that dispersion binds, as it does a large adsorbed molecule, far too high. The methods' agreement is therefore also counted without it. A value “on a cluster” is a hybrid's on the slab, corrected to the named method on a cluster that is cut from it, and so isn't independent of that hybrid's."}, {"for": ["Cl"], "about": "Plane-wave PAW DFT on slabs in VASP 6.6.1, with no zero-point terms. A learned potential proposed the structures, r²SCAN+rVV10 converged them, and any other method is a single point on those. Where 17 saddles from the same search were set against experiments, mostly for small molecules on silicon and metals, r²SCAN+rVV10's energy from the gas was off by 0.38 eV on average (70% of their mean size), and too low in 16. Against seven measured activation energies of eliminations from silanes, halodisilanes and germanes in the gas, r²SCAN+rVV10 with zero-point terms was off by 0.18 eV on average (8%), and missed our mark on the changes between like reactions (0.28 eV off, or about 100% of their mean size). On those molecules ωB97M-V (7%) and CCSD(T) (5%) met our marks. The highest step of one atom's removal didn't predict the measured activation energies of eight whole etches of Si and SiO₂, and missed our mark. Three of those, all by halogens or their atoms, had a stage for which no path to a stable product was found, and the other five were off by 0.8 eV on average (about 80%). These checks, and any counts of repeated searches, are from calculations in our DFT code, another code. The quickest 26 of 28 steps that were searched afresh in both codes had the same sort of outcome, though in one a search found only a part of the path. Their r²SCAN+rVV10 barriers and other energies differed by a mean 0.018 eV (under 2%), and by at most 0.05 eV but for two reaction energies (0.13 and 0.28 eV), whose searches probably found different products. The other 2 weren't compared. RPBE has no dispersion term, so can put a state that dispersion binds, as it does a large adsorbed molecule, far too high. The methods' agreement is therefore also counted without it."}], "members": [{"member": "F", "r²SCAN+rVV10": 1.02, "HSE06-D3(BJ)": 1.26, "rev-vdW-DF2": 1.03, "RPBE": 1.44, "ωB97M-V on a cluster": 1.26}, {"member": "Cl", "r²SCAN+rVV10": 1.52, "HSE06-D3(BJ)": 1.59, "rev-vdW-DF2": 1.38, "RPBE": 2.3}], "agreement": {"margin": 0.03, "all methods but RPBE and ωB97M-V on a cluster": {"on_each_member's_sign": {"agree": 2, "disagree": 0}, "on_each_pair's_order": {"agree": 1, "disagree": 0}}, "all methods": {"on_each_member's_sign": {"agree": 2, "disagree": 0}, "on_each_pair's_order": {"agree": 1, "disagree": 0}}, "HSE06-D3(BJ) against r²SCAN+rVV10": {"on_each_member's_sign": {"agree": 2, "disagree": 0}, "on_each_pair's_order": {"agree": 1, "disagree": 0}, "mean_difference": 0.155, "mean_absolute_difference_as_percent_of_the_mean_size": 12.2, "mean_absolute_difference_in_changes_between_members_as_percent_of_their_mean_size": 34.0}, "rev-vdW-DF2 against r²SCAN+rVV10": {"on_each_member's_sign": {"agree": 2, "disagree": 0}, "on_each_pair's_order": {"agree": 1, "disagree": 0}, "mean_difference": -0.065, "mean_absolute_difference_as_percent_of_the_mean_size": 5.9, "mean_absolute_difference_in_changes_between_members_as_percent_of_their_mean_size": 30.0}, "RPBE against r²SCAN+rVV10": {"on_each_member's_sign": {"agree": 2, "disagree": 0}, "on_each_pair's_order": {"agree": 1, "disagree": 0}, "mean_difference": 0.6, "mean_absolute_difference_as_percent_of_the_mean_size": 47.2, "mean_absolute_difference_in_changes_between_members_as_percent_of_their_mean_size": 72.0}}}, {"quantity": "the adsorption energy, in eV", "methods_and_checks": [{"for": ["F"], "about": "Plane-wave PAW DFT on slabs in VASP 6.6.1, with no zero-point terms. A learned potential proposed the structures, r²SCAN+rVV10 converged them, and any other method is a single point on those. Where 17 saddles from the same search were set against experiments, mostly for small molecules on silicon and metals, r²SCAN+rVV10's energy from the gas was off by 0.38 eV on average (70% of their mean size), and too low in 16. Against seven measured activation energies of eliminations from silanes, halodisilanes and germanes in the gas, r²SCAN+rVV10 with zero-point terms was off by 0.18 eV on average (8%), and missed our mark on the changes between like reactions (0.28 eV off, or about 100% of their mean size). On those molecules ωB97M-V (7%) and CCSD(T) (5%) met our marks. The highest step of one atom's removal didn't predict the measured activation energies of eight whole etches of Si and SiO₂, and missed our mark. Three of those, all by halogens or their atoms, had a stage for which no path to a stable product was found, and the other five were off by 0.8 eV on average (about 80%). These checks, and any counts of repeated searches, are from calculations in our DFT code, another code. The quickest 26 of 28 steps that were searched afresh in both codes had the same sort of outcome, though in one a search found only a part of the path. Their r²SCAN+rVV10 barriers and other energies differed by a mean 0.018 eV (under 2%), and by at most 0.05 eV but for two reaction energies (0.13 and 0.28 eV), whose searches probably found different products. The other 2 weren't compared. RPBE has no dispersion term, so can put a state that dispersion binds, as it does a large adsorbed molecule, far too high. The methods' agreement is therefore also counted without it. A value “on a cluster” is a hybrid's on the slab, corrected to the named method on a cluster that is cut from it, and so isn't independent of that hybrid's."}, {"for": ["Cl"], "about": "Plane-wave PAW DFT on slabs in VASP 6.6.1, with no zero-point terms. A learned potential proposed the structures, r²SCAN+rVV10 converged them, and any other method is a single point on those. Where 17 saddles from the same search were set against experiments, mostly for small molecules on silicon and metals, r²SCAN+rVV10's energy from the gas was off by 0.38 eV on average (70% of their mean size), and too low in 16. Against seven measured activation energies of eliminations from silanes, halodisilanes and germanes in the gas, r²SCAN+rVV10 with zero-point terms was off by 0.18 eV on average (8%), and missed our mark on the changes between like reactions (0.28 eV off, or about 100% of their mean size). On those molecules ωB97M-V (7%) and CCSD(T) (5%) met our marks. The highest step of one atom's removal didn't predict the measured activation energies of eight whole etches of Si and SiO₂, and missed our mark. Three of those, all by halogens or their atoms, had a stage for which no path to a stable product was found, and the other five were off by 0.8 eV on average (about 80%). These checks, and any counts of repeated searches, are from calculations in our DFT code, another code. The quickest 26 of 28 steps that were searched afresh in both codes had the same sort of outcome, though in one a search found only a part of the path. Their r²SCAN+rVV10 barriers and other energies differed by a mean 0.018 eV (under 2%), and by at most 0.05 eV but for two reaction energies (0.13 and 0.28 eV), whose searches probably found different products. The other 2 weren't compared. RPBE has no dispersion term, so can put a state that dispersion binds, as it does a large adsorbed molecule, far too high. The methods' agreement is therefore also counted without it."}], "members": [{"member": "F", "r²SCAN+rVV10": -0.41, "HSE06-D3(BJ)": -0.31, "rev-vdW-DF2": -0.33, "RPBE": 0.0, "ωB97M-V on a cluster": -0.34}, {"member": "Cl", "r²SCAN+rVV10": -0.17, "HSE06-D3(BJ)": -0.16, "rev-vdW-DF2": -0.15, "RPBE": 0.07}], "agreement": {"margin": 0.03, "all methods but RPBE and ωB97M-V on a cluster": {"on_each_member's_sign": {"agree": 2, "disagree": 0}, "on_each_pair's_order": {"agree": 1, "disagree": 0}}, "all methods": {"on_each_member's_sign": {"agree": 0, "disagree": 1, "too_close_to_tell": 1}, "on_each_pair's_order": {"agree": 1, "disagree": 0}}, "HSE06-D3(BJ) against r²SCAN+rVV10": {"on_each_member's_sign": {"agree": 2, "disagree": 0}, "on_each_pair's_order": {"agree": 1, "disagree": 0}, "mean_difference": 0.055, "mean_absolute_difference_as_percent_of_the_mean_size": 19.0, "mean_absolute_difference_in_changes_between_members_as_percent_of_their_mean_size": 37.5}, "rev-vdW-DF2 against r²SCAN+rVV10": {"on_each_member's_sign": {"agree": 2, "disagree": 0}, "on_each_pair's_order": {"agree": 1, "disagree": 0}, "mean_difference": 0.05, "mean_absolute_difference_as_percent_of_the_mean_size": 17.2, "mean_absolute_difference_in_changes_between_members_as_percent_of_their_mean_size": 25.0}, "RPBE against r²SCAN+rVV10": {"on_each_member's_sign": {"agree": 0, "disagree": 1, "too_close_to_tell": 1}, "on_each_pair's_order": {"agree": 1, "disagree": 0}, "mean_difference": 0.325, "mean_absolute_difference_as_percent_of_the_mean_size": 112.1, "mean_absolute_difference_in_changes_between_members_as_percent_of_their_mean_size": 70.8}}}, {"quantity": "the reaction energy, in eV", "methods_and_checks": [{"for": ["F"], "about": "Plane-wave PAW DFT on slabs in VASP 6.6.1, with no zero-point terms. A learned potential proposed the structures, r²SCAN+rVV10 converged them, and any other method is a single point on those. Where 17 saddles from the same search were set against experiments, mostly for small molecules on silicon and metals, r²SCAN+rVV10's energy from the gas was off by 0.38 eV on average (70% of their mean size), and too low in 16. Against seven measured activation energies of eliminations from silanes, halodisilanes and germanes in the gas, r²SCAN+rVV10 with zero-point terms was off by 0.18 eV on average (8%), and missed our mark on the changes between like reactions (0.28 eV off, or about 100% of their mean size). On those molecules ωB97M-V (7%) and CCSD(T) (5%) met our marks. The highest step of one atom's removal didn't predict the measured activation energies of eight whole etches of Si and SiO₂, and missed our mark. Three of those, all by halogens or their atoms, had a stage for which no path to a stable product was found, and the other five were off by 0.8 eV on average (about 80%). These checks, and any counts of repeated searches, are from calculations in our DFT code, another code. The quickest 26 of 28 steps that were searched afresh in both codes had the same sort of outcome, though in one a search found only a part of the path. Their r²SCAN+rVV10 barriers and other energies differed by a mean 0.018 eV (under 2%), and by at most 0.05 eV but for two reaction energies (0.13 and 0.28 eV), whose searches probably found different products. The other 2 weren't compared. RPBE has no dispersion term, so can put a state that dispersion binds, as it does a large adsorbed molecule, far too high. The methods' agreement is therefore also counted without it. A value “on a cluster” is a hybrid's on the slab, corrected to the named method on a cluster that is cut from it, and so isn't independent of that hybrid's."}, {"for": ["Cl"], "about": "Plane-wave PAW DFT on slabs in VASP 6.6.1, with no zero-point terms. A learned potential proposed the structures, r²SCAN+rVV10 converged them, and any other method is a single point on those. Where 17 saddles from the same search were set against experiments, mostly for small molecules on silicon and metals, r²SCAN+rVV10's energy from the gas was off by 0.38 eV on average (70% of their mean size), and too low in 16. Against seven measured activation energies of eliminations from silanes, halodisilanes and germanes in the gas, r²SCAN+rVV10 with zero-point terms was off by 0.18 eV on average (8%), and missed our mark on the changes between like reactions (0.28 eV off, or about 100% of their mean size). On those molecules ωB97M-V (7%) and CCSD(T) (5%) met our marks. The highest step of one atom's removal didn't predict the measured activation energies of eight whole etches of Si and SiO₂, and missed our mark. Three of those, all by halogens or their atoms, had a stage for which no path to a stable product was found, and the other five were off by 0.8 eV on average (about 80%). These checks, and any counts of repeated searches, are from calculations in our DFT code, another code. The quickest 26 of 28 steps that were searched afresh in both codes had the same sort of outcome, though in one a search found only a part of the path. Their r²SCAN+rVV10 barriers and other energies differed by a mean 0.018 eV (under 2%), and by at most 0.05 eV but for two reaction energies (0.13 and 0.28 eV), whose searches probably found different products. The other 2 weren't compared. RPBE has no dispersion term, so can put a state that dispersion binds, as it does a large adsorbed molecule, far too high. The methods' agreement is therefore also counted without it."}], "members": [{"member": "F", "r²SCAN+rVV10": -0.7, "HSE06-D3(BJ)": -0.45, "rev-vdW-DF2": -0.55, "RPBE": -0.15, "ωB97M-V on a cluster": -0.61}, {"member": "Cl", "r²SCAN+rVV10": 0.25, "HSE06-D3(BJ)": 0.31, "rev-vdW-DF2": 0.24, "RPBE": 1.05}], "agreement": {"margin": 0.03, "all methods but RPBE and ωB97M-V on a cluster": {"on_each_member's_sign": {"agree": 2, "disagree": 0}, "on_each_pair's_order": {"agree": 1, "disagree": 0}}, "all methods": {"on_each_member's_sign": {"agree": 2, "disagree": 0}, "on_each_pair's_order": {"agree": 1, "disagree": 0}}, "HSE06-D3(BJ) against r²SCAN+rVV10": {"on_each_member's_sign": {"agree": 2, "disagree": 0}, "on_each_pair's_order": {"agree": 1, "disagree": 0}, "mean_difference": 0.155, "mean_absolute_difference_as_percent_of_the_mean_size": 32.6, "mean_absolute_difference_in_changes_between_members_as_percent_of_their_mean_size": 20.0}, "rev-vdW-DF2 against r²SCAN+rVV10": {"on_each_member's_sign": {"agree": 2, "disagree": 0}, "on_each_pair's_order": {"agree": 1, "disagree": 0}, "mean_difference": 0.07, "mean_absolute_difference_as_percent_of_the_mean_size": 16.8, "mean_absolute_difference_in_changes_between_members_as_percent_of_their_mean_size": 16.8}, "RPBE against r²SCAN+rVV10": {"on_each_member's_sign": {"agree": 2, "disagree": 0}, "on_each_pair's_order": {"agree": 1, "disagree": 0}, "mean_difference": 0.675, "mean_absolute_difference_as_percent_of_the_mean_size": 142.1, "mean_absolute_difference_in_changes_between_members_as_percent_of_their_mean_size": 26.3}}}]}